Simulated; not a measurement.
{"formula": "Li2MnHfS4", "space_group": "P2/m", "property": "magnetic ordering temperature, exchange couplings and magnons", "method": {"name": "r²SCAN fit to collinear orders' energies, with a classical Monte Carlo", "program": "The DFT code and UppASD 6.0.2", "known_error": "On insulators in our tests, it came within a quarter of the measured ordering temperature for 8 of 17, and was mostly too high."}, "notes": ["The couplings are from the energies of collinear orders, with the relaxed crystal held. 20 runs were made, in cells of up to 32 atoms. The k-meshes have 36 to 72 points.", "The magnons are from linear spin-wave theory without anisotropy.", "The Curie–Weiss temperature is much rougher than an ordering temperature, and can have the wrong sign where couplings compete.", "A coupling's neighbours are the number of such pairs that an atom of its first site has, on average.", "With the same couplings, quantum spins S would have mean-field and Curie–Weiss temperatures (S + 1)/S times as large as these classical ones.", "For Cr, Mn, Fe and Ni, r²SCAN's couplings are about 1.2 to 2.2 times too strong (judging by Alaei et al., arXiv:2504.15764). Classical spins order too low, which partly hides that in the temperature.", "The values leave out spin–orbit coupling.", "The remaining notes are on the crystal's structure and ground state.", "r²SCAN can choose the wrong magnetic order, or give one to a crystal that really has none."], "caution": "The crystal's structure or ground state is in some doubt; see the notes after the results.", "values": {"neel_temperature_K": 37, "mean_field_temperature_K": 56, "curie_weiss_temperature_K": -74, "model_keeps_the_order": true, "magnon_bandwidth_meV": 6.3, "fastest_magnon_speed_km_per_s": 4.9, "slowest_magnon_speed_km_per_s": 0.9, "mean_spins_with_what_they_induce_μB": {"Mn": 5.0}, "chief_couplings": [{"pair": "Mn–Mn", "distance_Å": 3.67, "neighbours": 2, "spins": "opposed", "J_meV": -2.67}, {"pair": "Mn–Mn", "distance_Å": 6.36, "neighbours": 2, "spins": "parallel", "J_meV": -0.19}, {"pair": "Mn–Mn", "distance_Å": 6.42, "neighbours": 2, "spins": "parallel", "J_meV": -0.18}, {"pair": "Mn–Mn", "distance_Å": 7.34, "neighbours": 4, "spins": "opposed", "J_meV": -2.52}, {"pair": "Mn–Mn", "distance_Å": 7.34, "neighbours": 2, "spins": "parallel", "J_meV": -0.49}, {"pair": "Mn–Mn", "distance_Å": 7.4, "neighbours": 4, "spins": "opposed", "J_meV": -0.33}, {"pair": "Mn–Mn", "distance_Å": 7.4, "neighbours": 2, "spins": "parallel", "J_meV": -0.28}]}, "structure": {"cell": {"a": 6.358, "b": 3.672, "c": 6.421, "beta": 109.12}, "sites": [["Li", "1a", 0, 0, 0], ["Li", "1e", 0.5, 0.5, 0], ["Mn", "1f", 0, 0.5, 0.5], ["Hf", "1g", 0.5, 0, 0.5], ["S", "2m", 0.2494, 0, 0.7352], ["S", "2n", 0.2609, 0.5, 0.2573]], "relaxed_in": "r²SCAN", "starting_structure": "a calculated one from the Alexandria database"}, "ground_state": {"method": "r²SCAN", "program": "dft", "energy_above_hull_meV_per_atom": 33, "magnetic_order": "antiferromagnetic"}, "notes_on_the_results": {"notes": ["They are fitted to E = −Σ J e·e over pairs of unit vectors, so a positive J favours parallel spins. There are 7 couplings, out to 7.4 Å, which take in those of longer bonds. The fit misses the energies by 0.14 meV per spin, where those energies span 17 meV per spin.", "All of one atom's couplings add up to: Mn +14.4 meV. In such a sum each counts as positive where it favours this order. In the model, parallel spins lie 17 meV per spin above this order, with the structure held.", "In the model this order is stable against every small turn, so no spiral, canting or other order lies lower.", "The remaining notes are on the crystal's structure and ground state.", "Without a U, the gap in r²SCAN of a compound with moments on an open d shell can be several times too narrow."]}, "run_times": {"this_property": ["r²SCAN single point, 20 runs (spin-polarised): from 8 s (16 atoms, 4×4×4 k-mesh) to 36 s (32 atoms, 36 k-points) on 16 vCPUs (Intel Xeon), summing to 5.3 min.", "UppASD, classical Heisenberg Monte Carlo temperature scan with the model's ground state and spin waves (2 spins and 18 couplings per cell, supercells of some thousands of spins): 24 s on 16 vCPUs (AMD EPYC).", "Together these used 91 vCPU-minutes."]}}